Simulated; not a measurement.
{"formula": "CoMn2Br6", "space_group": "C2/m", "property": "electric field gradients and quadrupole couplings", "method": {"name": "r²SCAN+U+rVV10 (U = 2.3 eV on Co and 1.7 eV on Mn)", "program": "dft", "known_error": "In our tests on 74 crystals, none a known magnet or with a U, 83 quadrupole couplings lay typically 10% from the measured ones, but small ones can be far off, and in four salts with nearly degenerate d orbitals Fe's Mössbauer splittings were mostly 1.6 to 3 times too large."}, "notes": ["The gradients are for atoms at rest. Vzz is the tensor's principal value of largest size. A coupling is the size of eQVzz/h, for the isotope's tabulated quadrupole moment Q (Stone, IAEA, INDC(NDS)-0833, 2021). A site's number counts its element's sites in the structure's order.", "The gradients are those of the magnetic state, whose order, uneven filling of the orbitals or slight distortion can give a site a gradient or an asymmetry that the structure's symmetry forbids. Where it makes a site's atoms differ, the largest is given. An NQR line leaves out the hyperfine field of that order, which would split it.", "The remaining notes are on the crystal's structure and ground state.", "In our tests on five chlorides and bromides, the gap in r²SCAN with a U was up to 1.5 eV too narrow.", "r²SCAN+U+rVV10 can choose the wrong magnetic order, or give one to a crystal that really has none."], "caution": "The crystal's structure or ground state is in some doubt; see the notes after the results.", "values": {"sites": {"Co": {"Vzz_1e21_V_per_m2": -7.39, "asymmetry": 0.15, "isotope": "59Co", "quadrupole_coupling_size_MHz": 75.1, "highest_NQR_line_MHz": 16.1}, "Mn": {"Vzz_1e21_V_per_m2": -2.77, "asymmetry": 0.02, "isotope": "55Mn", "quadrupole_coupling_size_MHz": 22.1, "highest_NQR_line_MHz": 6.64}, "Br1": {"Vzz_1e21_V_per_m2": 7.3, "asymmetry": 0.56, "Vzz_axis": "at 15° to its shortest bond (to Co)", "isotope": "79Br", "quadrupole_coupling_size_MHz": 54.5, "highest_NQR_line_MHz": 28.6}, "Br2": {"Vzz_1e21_V_per_m2": -22.8, "asymmetry": 0.71, "Vzz_axis": "at 89° to its shortest bond (to Mn)", "isotope": "79Br", "quadrupole_coupling_size_MHz": 170, "highest_NQR_line_MHz": 92.1}}}, "structure": {"cell": {"a": 6.731, "b": 11.372, "c": 6.567, "beta": 110.21}, "sites": [["Co", "2a", 0, 0, 0], ["Mn", "4h", 0, 0.1679, 0.5], ["Br", "4i", 0.235, 0, 0.7685], ["Br", "8j", 0.2379, 0.1635, 0.2573]], "relaxed_in": "r²SCAN+U+rVV10 (U = 2.3 eV on Co and 1.7 eV on Mn)", "starting_structure": "a calculated one from the Alexandria database"}, "ground_state": {"method": "r²SCAN+U+rVV10", "program": "dft", "energy_above_hull_meV_per_atom": 60, "magnetic_order": "antiferromagnetic"}, "notes_on_the_results": {"notes": ["By Löwdin's projections, Br1's p orbital along the axis of Vzz holds 1.81 electrons, and the two across it 1.87 each on average; Br2's p orbital along the axis of Vzz holds 1.97 electrons, and the two across it 1.82 each on average. These counts move charge from anions to cations, so they compare only between sites with like neighbours, and to about 0.03 electron. In our tests an imbalance of under 0.2 electron followed the gradient poorly.", "The remaining notes are on the crystal's structure and ground state.", "The crystal's relaxation moved far from the starting structure.", "The crystal's relaxation began in space group C2/c with 18 atoms in the primitive cell, and ended within 0.03 Å of the higher symmetry of space group C2/m.", "The electrons with a U may settle in several states, and this is the lowest that a search found in this cell."]}, "run_times": {"this_property": ["r²SCAN+U+rVV10 single point with electric field gradients (36 atoms, 48 k-points, spin-polarised): 41 s on 16 vCPUs (AMD EPYC).", "r²SCAN+U+rVV10 single point (36 atoms, 48 k-points, spin-polarised): 2.5 min on 16 vCPUs (Intel Xeon).", "Together these used 51 vCPU-minutes."]}}